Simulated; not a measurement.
{"formula": "C12H12O2", "space_group": "P2_1/c", "property": "Bader charges", "method": {"name": "r²SCAN+rVV10, with Bader's analysis of the density", "program": "our DFT code", "known_error": "In our tests on over 100 crystals, our DFT code's and VASP's mean charges of an element differed by 0.01 e in the median, and by about 0.3 e at most, in perchlorates, where our DFT code's match a calculation with all the electrons."}, "notes": ["Sites are numbered by element in the order of the structure's list, and are given only where an element's atoms differ by 0.05 e or more.", "A Bader charge is not an oxidation state: in a salt it's usually smaller, and in an alloy it also counts how the atoms share the space.", "Our own script averages the atoms' charges, and gives any maximum of the density on a bond between two like atoms of a non-metal or metalloid to those atoms.", "The remaining notes are on the crystal's structure and ground state.", "In a crystal of molecules, the gap in r²SCAN+rVV10 was typically 35 to 45% narrower than by G₀W₀ in our tests."], "values": {"mean_charges_e": {"C": 0.14, "H": 0.06, "O": -1.16}, "charges_of_unlike_sites_e": {"C1": -0.03, "C2": -0.02, "C3": 0.51, "C4": -0.03, "C5": -0.04, "C6": 0.44}, "mean_basin_volumes_Å3": {"C": 9.9, "H": 6.1, "O": 13.6}}, "structure": {"cell": {"a": 6.858, "b": 10.06, "c": 6.37, "beta": 93.62}, "sites": [["C", "4e", 0.0389, 0.1429, 0.1779], ["C", "4e", 0.0934, 0.5, 0.0558], ["C", "4e", 0.1158, 0.5737, 0.2471], ["C", "4e", 0.222, 0.1402, 0.2906], ["C", "4e", 0.2504, 0.0709, 0.4756], ["C", "4e", 0.3326, 0.6499, 0.5271], ["H", "4e", 0.0223, 0.199, 0.0331], ["H", "4e", 0.2342, 0.6222, 0.6483], ["H", "4e", 0.3142, 0.7555, 0.4896], ["H", "4e", 0.3419, 0.1942, 0.228], ["H", "4e", 0.3916, 0.0696, 0.5615], ["H", "4e", 0.4827, 0.6291, 0.5826], ["O", "4e", 0.2977, 0.5706, 0.3431]], "relaxed_in": "r²SCAN+rVV10", "starting_structure": "a measured one from the Crystallography Open Database"}, "ground_state": {"method": "r²SCAN+rVV10", "program": "our DFT code", "energy_above_hull_meV_per_atom": 187, "magnetic_order": "none"}, "notes_on_the_results": {"notes": ["The remaining notes are on the crystal's structure and ground state.", "Its volume ends 6% smaller than in the measured structure from which it began. The calculation leaves out thermal and zero-point expansion."]}, "run_times": {"this_property": ["Our DFT code, r²SCAN+rVV10 single point with Bader charges (52 atoms, 90 k-points): 22 s on 16 vCPUs (AMD EPYC)."]}}